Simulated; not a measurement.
{"formula": "PbF2", "space_group": "Fm-3m", "property": "the optical frequencies, with the atoms that move in each", "method": {"name": "lattice dynamics at Γ, starting from the crystal as relaxed in PBE+D3", "program": "our DFT code", "run_in": "PBE+D3", "as_run": ["Our DFT code calculated the vibrations at Γ by perturbation theory in PBE+D3, for the relaxed crystal."], "in_general": "The harmonic frequencies at the zone centre of the primitive cell are calculated in the ground state's own method and magnetic order, for a metal or an insulator. They leave out the longitudinal shift, anharmonicity and the rest of the zone, so they can't show that a crystal is stable. Against 15 or more crystals' measurements, r²SCAN's and HSE06's highest frequency was typically 2 or 3% off, more if soft. Our DFT code gives the force constants, or VASP the forces on displaced atoms, from which our own scripts take them. The scripts impose the crystal's symmetry and the acoustic sum rule, and find the modes."}, "notes": ["Our DFT code calculated the vibrations at Γ by perturbation theory in PBE+D3, for the relaxed crystal."], "structure": {"cell": {"a": 5.963}, "sites": [["Pb", "4a", 0, 0, 0], ["F", "8c", 0.25, 0.25, 0.25]], "relaxed_in": "PBE+D3", "starting_structure": "a measured one from the Crystallography Open Database"}, "values": {"lowest_optical_vibration_at_Γ_in_cm⁻¹": 106, "highest_vibration_at_Γ_without_the_longitudinal_shift_in_cm⁻¹": 245}, "notes_on_the_results": {"notes": ["Optical vibrations at Γ in cm⁻¹, each with the element that has the largest share of its kinetic energy: 106 (×3, 85% F), 245 (×3, 100% F). In a polar crystal these are the transverse frequencies.", "Each element's frequency in cm⁻¹, if one of its atoms moved in every primitive cell, all in step, with the other atoms held, as a root mean square over sites and directions: Pb 42 and F 186. The root mean square of all the frequencies at Γ, with the three acoustic ones as zero, is 154 cm⁻¹."]}, "run_times": {"this_calculation": ["Our DFT code, PBE+D3 DFPT Γ-point phonons with their ground state (3 atoms, 6×6×6 k-mesh): 8 s on 4 vCPUs (Intel Xeon)."]}}